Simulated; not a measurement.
{"formula": "YZrBi", "space_group": "I4/mmm", "property": "a calculation that gave no result", "of": {"calculation": "magnetocrystalline anisotropy", "settings": {"functional": "r2SCAN", "self-consistent": false}}, "method": {"name": "magnetocrystalline anisotropy, for the crystal as relaxed in r²SCAN+rVV10", "program": "dft"}, "caution": "The crystal's structure or ground state is in some doubt; see the notes after the results.", "structure": {"cell": {"a": 4.318, "c": 16.908}, "sites": [["Y", "4e", 0, 0, 0.176], ["Zr", "4c", 0, 0.5, 0], ["Bi", "4e", 0, 0, 0.3657]], "relaxed_in": "r²SCAN+rVV10", "starting_structure": "a calculated one, made by putting other elements into a structure from the Materials Project or the Crystallography Open Database and relaxing it with the learned potential PET-OMat"}, "ground_state": {"method": "r²SCAN+rVV10", "program": "dft", "energy_above_hull_meV_per_atom": 53, "magnetic_order": "antiferromagnetic"}, "notes_on_the_results": {"notes": ["The anisotropy is not settled, since the spins' response to spin–orbit coupling could not be solved.", "The remaining notes are on the crystal's structure and ground state.", "DFT often gives a metal weak moments that the real one lacks, so this one's may not be real.", "In its magnetic order, a distortion strains the crystal by up to 0.2%, which is averaged out in the structure that is given."]}, "run_times": {"this_calculation": ["r²SCAN single point with force-theorem magnetic anisotropy, stopped by an error, 2 runs (12 atoms, 135 k-points, spin-polarised): 41 s to 2.0 min each on 16 vCPUs."]}}